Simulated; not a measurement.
{"formula": "Rb3CoAg2H9", "space_group": "R-3m", "property": "magnetic ground state among collinear orders", "method": {"name": "r²SCAN", "program": "dft", "known_error": "On metals of V to Ni other than oxides and halides in our tests, it told rightly whether a magnet has a net moment or is an antiferromagnet in 82 of 96, made strong magnets' net moments 14% too large on average, and gave moments to 13 of 22 that have no magnetic order. Its competing phases and elements may have used any of our builds. Put on one zero, their energies agreed within 0.13 meV per atom in nine of ten, but about one magnetic run in fifty ended in another state."}, "notes": ["The moments are spins alone, and a site's is that within a sphere whose radius is about 0.4 of its atom's shortest bond.", "A label such as H1 counts that element's sites, in the structure's order.", "Moments that are too large can reverse the polarisation's sign, as they do in iron.", "In our tests r²SCAN made most magnetic metals' net moments too large, a few by over half. A weak moment can be several times too large, and even a large one may not be real."], "caution": "Some of these results are doubtful; see the notes after them.", "structure": {"cell": {"a": 5.869, "c": 21.473}, "sites": [["Rb", "3a", 0, 0, 0], ["Rb", "6c", 0, 0, 0.2149], ["Co", "3b", 0, 0, 0.5], ["Ag", "6c", 0, 0, 0.3776], ["H", "9e", 0.5, 0, 0], ["H", "18h", 0.1259, 0.8741, 0.5418]], "relaxed_in": "r²SCAN", "starting_structure": "a calculated one, made by putting other elements into a structure from the Materials Project or the Crystallography Open Database and relaxing it with the learned potential PET-OMat"}, "values": {"magnetic_order": "ferromagnetic", "kind_of_order_is_decided_in_this_method": true, "net_moment_μB_per_formula_unit": 0.97, "magnetisation_T": 0.053, "site_moments_μB": {"Co": 0.21, "Ag": 0.12, "H1": 0.08}, "spin_polarisation_at_fermi_level_percent": -48, "list_of_orders": [{"order": "parallel spins", "energy_meV_per_magnetic_atom": 0}, {"order": "no moments", "energy_meV_per_magnetic_atom": 8.4}]}, "ground_state": {"method": "r²SCAN", "program": "dft", "energy_above_hull_meV_per_atom": 83}, "notes_on_the_results": {"notes": ["By their coarse meshes of k-points, the list's energies can be several meV off.", "The polarisation is averaged over about 0.1 eV, and is negative since it favours the minority spin.", "DFT often gives a metal weak moments that the real one lacks, so this one's may not be real.", "This is the lowest state found from six collinear starts. The list's distances and energies, per Co or Ag atom, are from rougher runs with fewer k-points, on the structure relaxed from parallel spins. With the two compared states relaxed and with the full k-points, the best other state lies 5.5 meV per Co or Ag atom higher.", "The majority spin has a gap of 1.90 eV, with the Fermi level within 0.05 eV of its lower edge."]}}